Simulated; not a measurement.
{"formula": "BaAu3Si", "space_group": "R3m", "property": "Mössbauer parameters", "of": {"nucleus": "197Au"}, "method": {"name": "r²SCAN", "program": "dft", "known_error": "Those of linear gold(I) were 11 to 38% too small, and those of square-planar gold(III) up to 1.9 mm/s off, most of all where the measured one is near zero."}, "notes": ["Spin–orbit coupling is left out, which can move the gradients at and beside Au. In our tests it moved some heavy elements' by next to nothing, and Bi's in Bi₂Se₃ by over half.", "The line was fitted to shifts from −1.47 to +2.45 mm/s, so one outside that range may be further off."], "structure": {"cell": {"a": 6.799, "c": 8.737}, "sites": [["Ba", "3a", 0, 0, 0], ["Au", "9b", 0.1405, 0.8595, 0.3588], ["Si", "3a", 0, 0, 0.5941]], "relaxed_in": "r²SCAN", "starting_structure": "a calculated one from the Alexandria database"}, "values": {"sites": {"Au": {"isomer_shift_mm_per_s": null, "quadrupole_splitting_mm_per_s": -3.86, "Vzz_1e21_V_per_m2": -35.6, "asymmetry": 0.35, "Vzz_axis": "towards a neighbouring Si"}}}, "ground_state": {"method": "r²SCAN", "program": "dft", "energy_above_hull_meV_per_atom": 0, "magnetic_order": "none"}, "notes_on_the_results": {"notes": ["The parameters are for atoms at rest. Velocities are for the γ ray of 77.3 keV. The splitting has the sign of eQVzz, for the ground level's tabulated quadrupole moment Q of +547 mb (Stone, IAEA, INDC(NDS)-0833, 2021).", "At Au the isomer shift comes out as +5.03 mm/s.", "By Löwdin's projections in the DFT code, Au's d orbitals hold 9.66 electrons, and dxy + dx²−y² − (dxz + dyz)/2 − dz² is +0.12, with z along the axis of Vzz. These counts move charge from anions to cations, so they compare only between sites with like neighbours, and to about 0.03 electron. A positive imbalance makes Vzz more positive, but uneven p orbitals, which aren't counted, often outweigh it.", "The isomer shift is against a source in Pt, from the density at the nucleus by a straight line that is fitted to the measured shifts of 12 sites. It misses those by nearly a fifth of their range, so the shift isn't given as a value."]}, "run_times": {"this_property": ["r²SCAN single point with electric field gradients (5 atoms, 3,456 k-points): 80 s on 4 vCPUs (Intel Xeon).", "r²SCAN single point with electric field gradients on a coarser k-mesh as a check (5 atoms, 2,048 k-points): 63 s on 4 vCPUs (Intel Xeon).", "r²SCAN single point (5 atoms, 864 k-points): 26 s on 4 vCPUs (AMD EPYC).", "Together these used 11 vCPU-minutes."]}}